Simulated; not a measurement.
{"formula": "Ba3Sb2S7", "space_group": "C2/c", "property": "point defect", "of": {"defect": "P on S's site", "site": ["S", "8f", 0.0542, 0.2539, 0.1804]}, "method": {"name": "r²SCAN+rVV10 supercell at one k-point, searched from several starting structures in PBEsol, corrected for its size, and set against HSE06's band edges", "program": "VASP 6.6.1, with our DFT code for the band edges and the permittivity, and pydefect 0.10.1 for the correction", "known_error": "Twenty-four acceptors' levels were 0.26 eV from measured ones on average, and mostly too deep; formation energies were 0.5 eV off for Schottky and Frenkel pairs, nearly all in halides, and a like calculation of neutral oxygen vacancies was 0.8 eV off."}, "notes": ["Only the nearest neighbours are listed, so longer bonds may be left out.", "The remaining notes are on the crystal's structure and ground state.", "The gap in r²SCAN+rVV10 is typically 20 to 30% too narrow, by our tests."], "caution": "Some of these results are doubtful; see the notes after them.", "values": {"stable_charges": null, "transition_levels": null, "formation_energy_with_fermi_level_at_valence_band_top_eV": null, "formation_energy_with_fermi_level_in_mid_gap_eV": null}, "structure": {"cell": {"a": 18.337, "b": 12.249, "c": 13.159, "beta": 110.14}, "sites": [["Ba", "8f", 0.0982, 0.0038, 0.1727], ["Ba", "8f", 0.1061, 0.4988, 0.1766], ["Ba", "8f", 0.131, 0.2551, 0.4428], ["Sb", "8f", 0.0836, 0.2769, 0.9079], ["Sb", "8f", 0.2304, 0.0283, 0.9897], ["S", "8f", 0.0523, 0.251, 0.6278], ["S", "8f", 0.0542, 0.2539, 0.1804], ["S", "8f", 0.0791, 0.4796, 0.9122], ["S", "8f", 0.0856, 0.0083, 0.9153], ["S", "8f", 0.1418, 0.2517, 0.1137], ["S", "8f", 0.2458, 0.1013, 0.6349], ["S", "8f", 0.2476, 0.1033, 0.362]], "relaxed_in": "r²SCAN+rVV10", "starting_structure": "a calculated one from the Materials Project"}, "ground_state": {"method": "r²SCAN+rVV10", "program": "our DFT code", "energy_above_hull_meV_per_atom": 0, "magnetic_order": "none"}, "notes_on_the_results": {"notes": ["Charges from +3 to −1 were calculated, in a supercell of 48 atoms whose images lie 11.0 Å apart. There, at one mean-value k-point, away from Γ, VASP relaxed 20 defect structures with PBEsol, and then, with r²SCAN+rVV10, the best at each charge that the defect held. A relaxation stops, often at its first step in the second functional, once it is predicted to gain under 4 meV more in the first or 8 meV in the second, and that gain is counted. One that runs out of steps may have up to 50 meV left. The size correction (after Kumagai and Oba) uses a static permittivity of 10.5 to 12.3 by axis. Of three sites it is on the one that is lowest at a charge of −1, by 0.08 and 0.63 eV in PBEsol. Its other charges were started only there, and on another site its levels may differ. Of the seven sites that S has, only three were calculated.", "The band edges are HSE06's, by our DFT code, 2.8 eV apart. Aligned by the mean electrostatic potential, HSE06's valence-band top lies 0.33 eV below r²SCAN+rVV10's, and its conduction-band bottom 0.30 eV above r²SCAN+rVV10's, whose gap is 2.16 eV with the supercell's settings. These values leave out spin–orbit coupling, which hardly changes the ground state's gap. Unless it is said below, a deep level stays put while those edges move, so its depth changes by that edge's shift.", "The defect's levels aren't settled, since at a charge of −1 the whole cell rearranged. Started from the same rearrangement, the perfect supercell gains nothing that matters in PBEsol, so the rearrangement is the defect's own, and reaches too far for this cell.", "The study goes on without counting those runs of the defect, so none of the numbers below is settled. As the Fermi level rises through the gap, the defect's charge goes from +3 to +2, then +1, then 0, then −1. (+3/+2) lies 0.82 eV above the valence-band top and 1.96 eV below the conduction-band bottom. (+2/+1) lies 0.83 eV above the valence-band top and 1.95 eV below the conduction-band bottom. (+1/0) lies 1.42 eV above the valence-band top and 1.36 eV below the conduction-band bottom. (0/−1) lies 1.59 eV above the valence-band top and 1.19 eV below the conduction-band bottom.", "At a charge of −1, it has 1 S at 2.13 Å, where S had 1 S at 2.08 Å. At a charge of 0, with one unpaired electron and 57% of the atoms' spin on one P, it has 1 S at 2.06 Å, where S had 1 S at 2.08 Å. At a charge of +1, it has 3 S at 2.07 to 2.18 Å, where S had 1 S at 2.08 Å, and lies 1.2 Å off the site, and 2 S atoms have moved 1.3 to 1.7 Å towards the defect's site. At a charge of +2, with one unpaired electron and 66% of the atoms' spin on one P and two S, it has 3 S at 2.00 to 2.08 Å, where S had 1 S at 2.08 Å, and lies 1.1 Å off the site, and 2 S atoms have moved 1.4 to 1.8 Å off their sites. At a charge of +3, it has 4 S at 2.00 to 2.17 Å, where S had 1 S at 2.08 Å, and lies 1.2 Å off the site, and one S atom has moved 2.1 Å towards the defect's site.", "Formation energy, not settled: 3.06 eV with the Fermi level in mid-gap (0.02 eV at the valence-band top and 1.90 eV at the conduction-band bottom), under the conditions of growth that favour the defect most, with chemical potentials, counted from the elements at 0 K, of −1.45 eV for P and −0.32 eV for S, in equilibrium with solid BaSb₂S₄ from the Materials Project, solid Ba₈Sb₆S₁₇ from the Materials Project and solid Ba₃P₂S₈ from the Materials Project.", "At a charge of −1 the defect can capture a hole from the valence-band top, which frees 1.59 eV. Its luminescence isn't settled, since its levels aren't, so these numbers are only for information. The atoms then move, by 3.0 amu^½ Å in mass-weighted distance, and give 0.37 eV to phonons, so the emission peaks at 1.22 eV. Of that relaxation, 0.17 eV is the correction for the cell's size, mostly for the ions' polarisation beyond it. The motion and its forces are only those within the cell. By the forces that set off that motion, the phonons' mean energy is 27 meV, and so the Huang–Rhys factor is 14. That makes the band 0.24 eV wide at half its height in the cold, and 0.34 eV at 300 K. The two states' parabolas cross 1.00 eV up, which is the classical barrier to capture without light. Any error in HSE06's gap passes into these energies.", "At a charge of −1 at least one starting structure didn't settle, or rearranged the whole cell, and is left out.", "These further numbers aren't settled. Another state at a charge of −1 isn't counted, since the whole cell rearranged. If it is counted, then by r²SCAN+rVV10's own states, at +3, +2, +1, 0 and −1, (+1/−1) lies 1.31 eV above the valence-band top. The formation energy in mid-gap is then 2.90 eV, under the conditions of growth that favour the defect most."]}, "run_times": {"this_property": ["Our DFT code, r²SCAN single point, 2 runs (48 atoms): 11 s (9 k-points) and 28 s (30 k-points) on 16 vCPUs (AMD EPYC).", "Our DFT code, r²SCAN single point with band energies, 3 runs (48 atoms, 9 k-points): from 45 s (bands at 37 k-points) to 59 s (bands at 34 k-points) on 16 vCPUs (AMD EPYC), summing to 2.5 min.", "Our DFT code, HSE06 single point with band energies (48 atoms, 4 k-points, bands at 3 k-points): 7.3 min on 32 vCPUs (AMD EPYC).", "Our DFT code, r²SCAN single point with band energies (48 atoms, 18 k-points, bands at 4 k-points): 16 s on 16 vCPUs (AMD EPYC).", "Our DFT code, r²SCAN DFPT Γ-point phonons, permittivity and Born charges with their ground state (48 atoms, 16 k-points, further k-points of its own for the field's response): 5.2 min on 16 vCPUs (AMD EPYC).", "pydefect, finite-size charge corrections, 23 runs: 2 to 3 s each on 4 vCPUs (AMD EPYC), summing to 47 s.", "Its runs, timed or not, include those on the perfect crystal, and any on an element, but not those behind its hull of competing phases."]}}